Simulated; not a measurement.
{"formula": "UV2Se6", "space_group": "C2/m", "property": "magnetic ground state among collinear orders", "method": {"name": "r²SCAN+rVV10", "program": "dft", "known_error": "On compounds of Ce, Yb and the actinides in our tests, it told rightly whether a magnet has a net moment or is an antiferromagnet in 29 of 41, and gave moments to 30 of 43 that have no magnetic order. Its competing phases and elements may have used any of our builds. Put on one zero, their energies agreed within 0.13 meV per atom in nine of ten, but about one magnetic run in fifty ended in another state."}, "notes": ["The moments are spins alone, and a site's is that within a sphere whose radius is about 0.4 of its atom's shortest bond.", "A label such as Se1 counts that element's sites, in the structure's order.", "The values with spin–orbit coupling rest on a further run, with no atom moved and the spins started along c. All the others leave it out. A small change in an actinide's spin doesn't show that the coupling matters little.", "The polarisation is averaged over about 0.1 eV.", "A partly filled 5f shell has several states in r²SCAN, and a calculation can end in one that is up to 0.1 eV per atom above the lowest, with another gap and another ranking of the magnetic orders.", "The moments on uranium are the spins alone, without the orbital moment, which opposes the spin and is usually as large or larger. The real moments on uranium, and their order, may be quite different, or they may vanish.", "Without a U, r²SCAN+rVV10 can turn an insulating sulfide or selenide with moments into a metal, as r²SCAN did GaV₄S₈ in our tests, though most such metals had no gap in HSE06 either.", "r²SCAN+rVV10 can give a metal moments that are too large, or that the real one lacks, and can choose the wrong order."], "caution": "Some of these results are doubtful; see the notes after them.", "structure": {"cell": {"a": 15.911, "b": 3.78, "c": 7.614, "beta": 106.12}, "sites": [["U", "2a", 0, 0, 0], ["V", "4i", 0.3211, 0, 0.6448], ["Se", "4i", 0.1778, 0, 0.1196], ["Se", "4i", 0.1648, 0, 0.5692], ["Se", "4i", 0.4945, 0, 0.7343]], "relaxed_in": "r²SCAN+rVV10", "starting_structure": "a calculated one from the Alexandria database"}, "values": {"magnetic_order": "ferromagnetic", "kind_of_order_is_decided_in_this_method": false, "net_moment_μB_per_formula_unit": 4.0, "magnetisation_T": 0.21, "site_moments_μB": {"U": 1.45, "V": 1.45, "Se1": -0.13, "Se2": -0.15, "Se3": -0.11}, "spin_polarisation_at_fermi_level_percent": 99, "whole_band_gap_of_the_insulating_spin_eV": 1.17, "with_spin_orbit": {"sizes_of_spin_moments_μB": {"U": 0.97, "V": 1.54, "Se": 0.11}, "net_spin_moment_μB_per_formula_unit": 3.93}, "without_it_on_the_same_k_points": {"sizes_of_spin_moments_μB": {"U": 1.15, "V": 1.53, "Se": 0.12}, "net_spin_moment_μB_per_formula_unit": 4.0}, "list_of_orders": [{"order": "parallel spins", "energy_meV_per_magnetic_atom": 0}, {"order": "spins opposed in none of the V–V pairs at 3.28 Å, none of the U–V pairs at 3.84 Å and all at 6.41 Å (1.2 μB on U)", "energy_meV_per_magnetic_atom": 0.3}, {"order": "spins opposed in half of the V–V pairs at 3.28 Å, half of the U–V pairs at 3.84 Å and none at 6.41 Å", "energy_meV_per_magnetic_atom": 18.2}, {"order": "spins opposed in all of the V–V pairs at 3.28 Å, half of the U–V pairs at 3.84 Å and half at 6.41 Å (0.7 to 1.6 μB on V)", "energy_meV_per_magnetic_atom": 122}]}, "ground_state": {"method": "r²SCAN+rVV10", "program": "dft", "energy_above_hull_meV_per_atom": 88}, "notes_on_the_results": {"notes": ["By their coarse meshes of k-points, the list's energies can be several meV off.", "The magnetic order is undecided, since the lowest states are too close to rank with confidence. The values are for one of them.", "This is the lowest state found from 20 collinear starts. The list's distances and energies, per U or V atom, are from rougher runs with fewer k-points, on the structure relaxed from parallel spins. The list leaves out further states, from +18.7 up.", "It is a half-metal, with its gap in the minority spin. r²SCAN puts the filled 5f levels of uranium too high and the empty ones too low, which can close a gap, and then makes its magnetic order and spin polarisation unreliable."]}}